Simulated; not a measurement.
{"formula": "Mn2B", "space_group": "I4/mcm", "property": "core-level shift in X-ray photoemission", "of": {"line": "Mn 2p", "reference": "ferromagnetic MnP, in space group 62"}, "method": {"name": "r²SCAN without spin–orbit coupling, with a core electron lifted to the Fermi level on one atom in a supercell of 48 atoms, and the valence electrons relaxed (ΔSCF). Our own script subtracts the reference crystal's result", "program": "VASP 6.6.1", "known_error": "Our only tests on magnets were ten lines of Fe, Co, Ni, NiO, Co₃Sn₂S₂, CuBi₂O₄ and VN (to which r²SCAN gives moments), of which divalent Cu's lay 1.5 eV below the measured one, and the others from 0.7 below to 0.4 above, while in ionic oxides without moments most lines were about 1 eV too high."}, "notes": ["A positive shift is a higher binding energy than the reference's. The initial-state part is from the level's depth in the ground state, and the screening part is positive where the hole is screened less well than in the reference. Satellites, vibrations and surfaces are left out.", "The level's depth is from the crystal's own cell, and the screening part from two runs of the supercell with the same settings, with the hole and without. There the hole's atom is a species of its own, and the others may have softer PAW files.", "The reference was calculated at its measured structure.", "The remaining notes are on the crystal's structure and ground state.", "r²SCAN can give a metal moments that are too large, or that the real one lacks, and can choose the wrong order."], "caution": "The crystal's structure or ground state is in some doubt; see the notes after the results.", "values": {"binding_energy_from_the_fermi_level_eV": 638.68, "binding_energy_shift_eV": -0.02, "initial_state_part_eV": -0.07, "screening_part_eV": 0.05, "counted_from": "the Fermi level", "reference_counted_from": "the Fermi level"}, "structure": {"cell": {"a": 5.097, "c": 4.229}, "sites": [["Mn", "8h", 0.1625, 0.6625, 0], ["B", "4a", 0, 0, 0.25]], "relaxed_in": "r²SCAN", "starting_structure": "a measured one from the Crystallography Open Database"}, "ground_state": {"method": "r²SCAN", "program": "our DFT code", "energy_above_hull_meV_per_atom": 40, "magnetic_order": "ferrimagnetic"}, "notes_on_the_results": {"notes": ["The spins were started in the crystal's ferrimagnetic order. The calculated moment on Mn, if it is real, would split the line into a multiplet. That is left out, since the level is averaged over both spins, so a spectrum's tallest peak may lie elsewhere.", "In the reference, the hole changes its atom's moment from 1.9 to 0.3 μB, which is part of the screening there.", "The remaining notes are on the crystal's structure and ground state.", "In its magnetic order, a distortion strains the crystal by up to 1.0% and shifts atoms by up to 0.01 Å, which is averaged out in the structure that is given."]}, "run_times": {"this_property": ["VASP, r²SCAN ground state with its core levels, 2 runs (spin-polarised): 2.0 min (6 atoms, 12×12×12 k-mesh) and 4.5 min (8 atoms, 896 k-points) on 16 vCPUs.", "VASP, r²SCAN ΔSCF core-level binding energy from a ground state and a core-hole run, 2 runs (spin-polarised): 25 min (48 atoms, 45 k-points) and 39 min (32 atoms, 4×4×4 k-mesh) on 16 vCPUs.", "Together these used 19 vCPU-hours.", "Its runs, timed or not, include those on its reference."]}}